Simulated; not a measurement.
{"material": "amorphous As₃₁Sb₂₈Si₇Se₃₄", "family": "infrared chalcogenide glasses", "design": {"base": "Se", "second": "Sb", "second_percent": 28, "third": "As", "third_percent": 31, "fourth": "Si", "fourth_percent": 7}, "nominal_atomic_percent": {"As": 31.0, "Sb": 28.0, "Se": 34.0, "Si": 7.0}, "method": "A learned potential (a NEP) cooled 6 melts of about 100 atoms (starting temperature 1200 K) at 0.7 K/ps, under 0.3 GPa, and another, PET-MAD, annealed them. r²SCAN+rVV10 then relaxed each glass's atoms and volume at 0 K. The melts were cooled under a load, which was chosen to bring six trial glasses near their measured densities. So fast a quench leaves more disorder than a real glass has, and the composition may really crystallise or unmix. VASP then calculated the cells in r²SCAN+rVV10 at one k-point, without spin. A cell counts as relaxed if no force is over 0.15 eV/Å. A learned potential proposes how the ions follow a strain or a field, and directions in which it slides are pinned. That can leave one cell's modulus a fifth too high. The moduli are Voigt's averages, an upper bound. Neighbours are counted within 0.4 Å of the sum of their covalent radii but not across four-membered rings, and their means are over the atoms. The mean bond length averages each kind of bond's median. The formation energy is from the elements' crystals and molecules, whose runs had their own cutoff and k-meshes, with no correction. The electrons' responses are plain r²SCAN's. The spectrum is of independent electrons on a finer mesh, with the empty bands raised by HSE06's shift. Tauc's line is fitted where α is 100,000 to 400,000 per cm. The index is at 1550 nm, from that spectrum alone. The index leaves out the defects' absorption, below the Tauc gap or under 0.25 eV in r²SCAN. A nearly gapless cell's index can be a fifth from the others'.", "check_against_measurements": {"summary": "Against measurements on chalcogenide films and glasses, this method's mean error, and its root-mean-square error in a change, were: density 3% low and 4% (32 cases, and 1 with no value); Young's modulus 14% low and 20% (32 cases); index 7% high and 11% (18 cases); dielectric constant κ 4% high and 24% (8 cases, and 2 with no value); Tauc gap 22% low and 29% (27 cases). Over amorphous materials of all sorts, they were 1% high and 2% for 50 bond lengths, and 1% high and 13% for 53 coordination numbers. Between like materials the Tauc gap did no better than predicting no change. There were too few cases to judge dielectric constant κ. No formation energy or thermal conductivity was compared.", "properties": {"density": {"bar": "met", "least_change_taken_as_resolved": "10%"}, "Young's modulus": {"bar": "missed, with an error in a change of 20%, against a bar of 13% and 44% for predicting no change", "least_change_taken_as_resolved": "22%"}, "refractive index": {"bar": "missed, with an error in a change of 11%, against a bar of 3.5% and 22% for predicting no change", "least_change_taken_as_resolved": "13%"}, "mean bond length": {"bar": "missed, with an error in a change of 2.7% among films, against a bar of 2% and 22% for predicting no change", "least_change_taken_as_resolved": "4%"}, "mean coordination number": {"bar": "missed, with an error in a change of 13% (15% among films), against a bar of 10% and 69% for predicting no change", "least_change_taken_as_resolved": "17%"}}, "failed": {"Tauc gap, between like materials": "an error in a change of 29%, against a bar of 9% and 24% for predicting no change"}}, "remarks": ["Tauc's line is fitted to the cells' mean r²SCAN spectrum of independent electrons, raised by that much, where α is 100,000 to 400,000 cm⁻¹."], "caution": "Some of these results are doubtful; see the notes after them.", "density_g_per_cm3": {"mean": 4.965, "standard_error": 0.039, "cells": 6}, "youngs_modulus_gpa": {"mean": 22.704, "standard_error": 1.682, "cells": 6}, "refractive_index": {"mean": 4.025, "standard_error": 0.104, "cells": 4}, "static_dielectric_constant": {"mean": 24.202, "standard_error": 1.361, "cells": 2}, "tauc_gap_ev": {"mean": 0.784, "standard_error": 0.07, "cells": 4}, "mean_coordination": {"mean": 2.79, "standard_error": 0.014, "cells": 6}, "mean_bond_length_angstrom": {"mean": 2.569, "standard_error": 0.003, "cells": 6}, "formation_energy_ev_per_atom": {"mean": -0.064, "standard_error": 0.002, "cells": 6}, "reuss_lower_bound_on_youngs_modulus_gpa": 20.358, "neighbours": {"As": {"As": {"number": 1.613, "median_distance_angstrom": 2.486}, "Sb": {"number": 1.113, "median_distance_angstrom": 2.711}, "Se": {"number": 0.247, "median_distance_angstrom": 2.423}, "Si": {"number": 0.134, "median_distance_angstrom": 2.388}}, "Sb": {"As": {"number": 1.232, "median_distance_angstrom": 2.711}, "Sb": {"number": 0.536, "median_distance_angstrom": 2.935}, "Se": {"number": 1.327, "median_distance_angstrom": 2.643}}, "Se": {"As": {"number": 0.225, "median_distance_angstrom": 2.423}, "Sb": {"number": 1.093, "median_distance_angstrom": 2.643}, "Si": {"number": 0.681, "median_distance_angstrom": 2.292}}, "Si": {"As": {"number": 0.595, "median_distance_angstrom": 2.388}, "Se": {"number": 3.31, "median_distance_angstrom": 2.292}, "Si": {"number": 0.095, "median_distance_angstrom": 2.324}}}, "spectrum": {"note": "Near and below the gap it includes the defect states that so fast a quench leaves.", "photon_energy_ev": [0.3, 0.8, 1.3, 1.8, 2.3, 2.8, 3.3, 3.8], "epsilon_2": [0.0, 3.098, 5.067, 8.086, 11.028, 12.642, 13.527, 13.736]}, "notes_on_the_results": {"remarks": ["Cell 1 gave no response to a field. The electrons didn't reach self-consistency.", "Cell 2 gave no response to a field. Its Born charges missed their sum rule by over 0.1 e an atom, as a stalled run's can, and it is left out.", "Cell 3's response to a field is kept, but is doubtful. Its gap in r²SCAN is under 0.25 eV on the spectrum's finer mesh, and defect levels often inflate such a cell's ε∞, which here is 14.8.", "Where a cell's gap on that mesh is over 0.25 eV, ε∞ is 14.5.", "HSE06's highest filled and lowest empty levels at Γ, which may be a defect's, lie 0.67, 0.84, 0.61, 0.62 eV apart in the cells. It puts the six levels on each side of the gap 0.31 eV further apart, on average, than r²SCAN does.", "The cells' own indices are 3.968, 3.769, 4.247, 4.116, and those cells' mean density is 4.967 g/cm³.", "These cells' mean spectrum absorbs at the index's wavelength (α is about 30,000 cm⁻¹), so that figure is the real part."]}, "run_times": ["melt and quench on a learned NEP in LAMMPS, and an anneal on PET-MAD-S 1.6, 6 runs (98 to 102 atoms): 1,476 to 1,625 s each on 4 vCPUs (AMD EPYC).", "r²SCAN+rVV10 relaxation in VASP, 6 runs (98 to 102 atoms): 451 to 1,785 s each on 16 vCPUs (AMD EPYC, Intel Xeon).", "r²SCAN response to a field in VASP, with no result: 8,598 s on 16 vCPUs (AMD EPYC).", "r²SCAN+rVV10 elastic constants in VASP, 6 runs (98 to 102 atoms): 693 to 1,774 s each on 16 vCPUs (AMD EPYC, Intel Xeon).", "HSE06 levels in VASP, 4 runs (98 to 102 atoms): 114 to 225 s each on 16 vCPUs (AMD EPYC, Intel Xeon).", "r²SCAN optical spectrum in VASP, 4 runs (98 to 102 atoms): 529 to 780 s each on 16 vCPUs (AMD EPYC).", "r²SCAN response to a field in VASP, 3 runs (98 to 102 atoms): 1,682 to 3,262 s each on 16 vCPUs (AMD EPYC, Intel Xeon).", "r²SCAN+rVV10 force constants in VASP, 2 runs (98 to 102 atoms): 382 to 912 s each on 16 vCPUs (AMD EPYC, Intel Xeon)."]}